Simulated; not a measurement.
{"formula": "BaSiO3", "space_group": "P2_12_12_1", "property": "point defect", "of": {"defect": "O vacancy", "site": ["O", "4a", 0.2408, 0.0762, 0.904]}, "method": {"name": "DD-RSH-CAM supercell at one k-point, with the atoms relaxed from where r²SCAN left them after a search in PBEsol, and corrected for its size, with r²SCAN's changes of energy in a larger supercell of 160 atoms", "program": "VASP 6.6.1, with our DFT code for the band gap and the permittivities, and pydefect 0.10.1 for the correction", "known_error": "Seven anion vacancies' levels were 0.2 eV from measured ones on average; those tests had no larger supercell and no relaxation in the hybrid."}, "notes": ["Only the nearest neighbours are listed, so longer bonds may be left out. An element's sites are numbered in the order in which the structure lists them.", "In our tests on nine oxides of Zn, Cd or main-group metals, DD-RSH-CAM's gap was always wider than the measured one, by 0.7 eV on average. So this gap may be too wide, and levels may lie nearer one edge or both than is given.", "The remaining notes are on the crystal's structure and ground state.", "A real form can lie above another if it is made at high pressure or temperature. DFT can also misrank two forms, as r²SCAN puts rutile above anatase, and hcp Co above bcc.", "The gap in r²SCAN is typically 20 to 30% too narrow, by our tests."], "caution": "Some of these results are doubtful; see the notes after them.", "values": {"host_band_gap_eV": 8.61, "stable_charges": [2, 0, -1, -2], "further_charges_may_be_stable": true, "transition_levels": [{"charges": "+2/0", "above_valence_band_eV": 5.44, "below_conduction_band_eV": 3.17}, {"charges": "0/-1", "above_valence_band_eV": 7.84, "below_conduction_band_eV": 0.77}, {"charges": "-1/-2", "above_valence_band_eV": 8.5, "below_conduction_band_eV": 0.12}], "capture_of_a_carrier": {"charge_before": -1, "captures": "hole", "zero_phonon_line_eV": 7.84, "relaxation_energy_eV": 1.02, "mean_phonon_energy_meV": 55, "huang_rhys_factor": null, "classical_barrier_to_nonradiative_capture_eV": 11.38, "emission_peak_if_radiative_eV": 6.82, "emission_width_at_300_K_eV": 0.63}}, "structure": {"cell": {"a": 4.589, "b": 5.618, "c": 12.475}, "sites": [["Ba", "4a", 0.229, 0.1867, 0.1426], ["Si", "4a", 0.1759, 0.8004, 0.9266], ["O", "4a", 0.1771, 0.2794, 0.5434], ["O", "4a", 0.2408, 0.0762, 0.904], ["O", "4a", 0.2436, 0.6141, 0.8329]], "relaxed_in": "r²SCAN", "starting_structure": "a calculated one from the Materials Project"}, "ground_state": {"method": "r²SCAN", "program": "our DFT code", "energy_above_hull_meV_per_atom": 15, "magnetic_order": "none"}, "notes_on_the_results": {"notes": ["Charges from +2 to −2 were calculated, in a supercell of 80 atoms whose images lie 10.8 Å apart. There, at one mean-value k-point, away from Γ, VASP relaxed 23 defect structures with PBEsol, and then, with r²SCAN, the best at each charge that the defect held. A relaxation stops, often at its first step in the second functional, once it is predicted to gain under 4 meV more in the first or 8 meV in the second, and that gain is counted. One that runs out of steps may have up to 50 meV left. The size correction (after Kumagai and Oba) uses a static permittivity of 10.3 to 16.2 by axis. Each of three sites of O had its own search through the charges. The numbers here are for the site O2, on which the defect costs least in r²SCAN, to within 0.1 eV, in mid-gap.", "VASP then relaxed the perfect cell and five of the defect's structures in DD-RSH-CAM, on the same lattice. The perfect cell's atoms moved by up to 0.08 Å, which gained 0.56 eV, and the defect's structures were given the same moves beforehand. The valence-band top is the perfect cell's highest level, moved by r²SCAN's step from its k-point to the true top, and the gap of 8.6 eV is DD-RSH-CAM's by our DFT code. DD-RSH-CAM's share of exact exchange falls from 100% at short range to 35% at long range, which is the inverse of the crystal's electronic permittivity, and is half way between at 0.3 Å.", "With r²SCAN, VASP also relaxed the states that are stable or nearly so in a larger supercell, of 160 atoms whose images lie 14.5 Å apart, and corrected them likewise. That changed their energies by −0.24 eV at +2, −0.05 eV at +1, 0.00 eV at 0 and +0.01 eV at −1. DD-RSH-CAM wasn't run in that cell, and its energies at those charges are given the same changes. A still larger cell might move a level by up to as much again, either way.", "As the Fermi level rises through the gap, the defect's charge goes from +2 to 0, then −1, then −2. (+2/0) lies 5.44 eV above the valence-band top and 3.17 eV below the conduction-band bottom. It takes more than one electron at once (negative U), and there the charge +1 lies 0.67 eV higher. (0/−1) lies 7.84 eV above the valence-band top and 0.77 eV below the conduction-band bottom. (−1/−2) lies 8.50 eV above the valence-band top and 0.12 eV below the conduction-band bottom.", "Counting from the valence-band top, the study from r²SCAN's energies, in HSE06's gap of 6.4 eV, has (+2/0) at 3.60 eV; (0/−1) at 6.09 eV. That puts (+2/0) 2.78 eV and (0/−1) 0.29 eV below HSE06's conduction-band bottom.", "At a charge of +2, one O atom nearby moves 1.2 Å towards the site, and then has 2 Si at 1.67 Å, while 4 other O atoms move 0.6 to 0.9 Å. At a charge of 0, its nearest Si (at first 1.58 Å away) moves about 0.15 Å inwards. At a charge of −1, with one unpaired electron and 79% of the atoms' spin on four Ba, its nearest Si (at first 1.58 Å away) moves about 0.2 Å inwards. At a charge of −2, its nearest Si (at first 1.58 Å away) moves about 0.25 Å inwards.", "The defect's own relaxation in DD-RSH-CAM gained 0.12 eV at +2, 0.04 eV at +1, 0.04 eV at 0, 0.05 eV at −1 and 0.07 eV at −2.", "At a charge of −1 the defect can capture a hole from the valence-band top, which frees 7.84 eV. The atoms then move, by 7.5 amu^½ Å in mass-weighted distance, and give 1.02 eV to phonons, so the emission peaks at 6.82 eV. Of that relaxation, 0.48 eV is the correction for the cell's size, mostly for the ions' polarisation beyond it. The motion and its forces are only those within the cell. By the forces that set off that motion, the phonons' mean energy is 55 meV, and so the Huang–Rhys factor is 19. That makes the band 0.56 eV wide at half its height in the cold, and 0.63 eV at 300 K. The two states' parabolas cross 11.4 eV up, which is the classical barrier to capture without light. Any error in DD-RSH-CAM's gap passes into these energies. Stiff modes rule the phonons' mean energy, and far softer ones the atoms' motion, so that Huang–Rhys factor can't be trusted. This hybrid's light wasn't checked against measurement.", "That near the conduction-band bottom, and at so high a charge, (−1/−2) may not lie in the gap at all, given the error of the correction for the cell's size.", "The levels on the other sites are only for information, and are from r²SCAN's energies in the first supercell, counted from HSE06's valence-band top. On O3 it costs 0.58 eV more in mid-gap, and has (+2/0) at 3.16 eV. On O1 it costs 0.44 eV more in mid-gap, and has (+2/0) at 2.34 eV. Another site is within 0.1 eV of the cheapest somewhere in the gap, and its donor, acceptor and deepest levels may differ from the reported site's by over 0.25 eV, so the real crystal may have both sites' levels.", "The remaining notes are on the crystal's structure and ground state.", "The crystal lies 15 meV per atom above another structure of this formula, one from the Materials Project in space group C2/c."]}, "run_times": {"this_property": ["Our DFT code, r²SCAN DFPT permittivity and Born charges with their ground state (20 atoms, 32 k-points, further k-points of its own for the field's response): 21 s on 16 vCPUs (Intel Xeon).", "Our DFT code, RPA@r²SCAN dielectric matrix at one q-point with its ground state (20 atoms, 4 k-points, 1,342 empty bands, 150 eV screening cutoff): 86 s on 16 vCPUs (AMD EPYC).", "Our DFT code, DD-RSH-CAM single point (20 atoms, 18 k-points): 1.8 min on 16 vCPUs (Intel Xeon Platinum 8259CL).", "Our DFT code, DD-RSH-CAM's screened stand-in single point with band energies (20 atoms, 18 k-points, bands at 7 k-points): 2.2 min on 16 vCPUs (Intel Xeon 6975P-C).", "Our DFT code, r²SCAN single point (20 atoms, 32 k-points): 8 s on 4 vCPUs (AMD EPYC 9R45).", "Our DFT code, HSE06 single point with band energies (20 atoms, 18 k-points, bands at 7 k-points): 71 s on 16 vCPUs (AMD EPYC 9R45).", "Our DFT code, r²SCAN single point with band energies (20 atoms, 64 k-points, bands at 4 k-points): 16 s on 4 vCPUs (Intel Xeon 6975P-C).", "Our DFT code, r²SCAN DFPT Γ-point phonons, permittivity and Born charges with their ground state (20 atoms, 32 k-points, further k-points of its own for the field's response): 47 s on 16 vCPUs (AMD EPYC).", "pydefect, finite-size charge corrections, 32 runs: 2 to 6 s each on 4 vCPUs, summing to 2.0 min.", "Its runs, timed or not, include those on the perfect crystal, and the semilocal search for the defect's structures."]}}